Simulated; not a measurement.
{"material": "amorphous SiO₂/largely crystalline HfO₂ with an oxide layer of 75% Mg and 25% Zr", "family": "dipole layers between amorphous silica and largely crystalline hafnia", "design": {"dopant": "Zr", "codopant": "Mg", "share": 75}, "added_cations_1e14_per_cm2": {"Mg": 5.44, "Zr": 1.81}, "method": "Learned potentials made this structure. NEP89 quenched the two films, and PET-MAD relaxed them, and then, with every mass set to 25 u, melted the middle of the stack at 5000 K, held it at 3200 K for 4.5 ps, cooled it to 1400 K in 9 ps and then to 100 K, and relaxed it. r²SCAN at 500 eV (PAW, Γ point, dipole correction) then relaxed it for up to 12 steps, towards 0.12 eV/Å. Atoms tagged 0 stayed where the potentials put them, and those tagged 2 moved as one body. The undoped stacks' and crystalline oxides' values were calculated beforehand in the DFT code, with the same PAW files. A threshold shift is the vacuum step of a blank, which is the same stack with a layer of HfO₂, less this stack's.", "check_against_measurements": "This method missed its check: for six elements, differences between mean shifts were 0.32 V off, where 0.25 was allowed and predicting no change gives 0.44. That supports a large change's direction, and not its size. The other quantities are unchecked. No measured shift was compared for Zr.", "limits": "There is no silicon channel, gate metal or fixed charge, and the layer was put at the interface by hand. The potentials have no explicit long-range electrostatics. PET-MAD's energies favour large dipoles more than r²SCAN's do, so it probably exaggerates differences between layers. The slab's free faces can set its gap. The melt's height is fixed by an assumed volume for each oxide, which the added thickness mostly repeats.", "note": "This is one small glass. Its step scatters from glass to glass by 0.6 to 1.2 V, depending on the layer, so only the mean of many is a prediction. A state's shares are as the DFT code divides it among the atoms, and another division would give other shares.", "zero_of_the_shifts": "The blank only adds HfO₂ to HfO₂, which should shift nothing, yet its vacuum step lies 0.26 ± 0.05 V from that of the stack with no layer, for an unknown cause. So the zero of these shifts is unsure by about that much, and those from the blank were mostly more negative than the measured ones. This layer's mean shift is negative from the blank and positive from the stack with no layer, so the calculation doesn't show which way it moves a threshold.", "threshold_shift_of_all_cells_V": {"mean": -0.155, "standard_error": 0.074, "cells": 128, "mean_from_the_stack_with_no_layer": 0.11}, "r2SCAN": {"vacuum_step_hafnia_less_silica_eV": -1.766, "slab_gap_eV": 3.11, "highest_filled_state_shares": {"O": 0.94, "Si": 0.06, "Hf": 0.0, "Mg": 0.0, "Zr": 0.0}, "lowest_empty_state_shares": {"O": 0.36, "Si": 0.01, "Hf": 0.26, "Mg": 0.01, "Zr": 0.36}, "threshold_shift_V": 0.798, "largest_force_left_eV_per_angstrom": 0.1, "dopants": {"Mg": {"effective_coordination_number": 4.41, "oxygen_bond_angstrom": 2.017, "share_of_its_oxygens_on_Si": 0.4, "share_of_its_oxygens_on_Hf": 0.76}, "Zr": {"effective_coordination_number": 4.79, "oxygen_bond_angstrom": 2.056, "share_of_its_oxygens_on_Si": 0.36, "share_of_its_oxygens_on_Hf": 0.64}}, "Si_O_Si_bridges": 39, "oxygens_on_one_Si": 18, "O_O_bonds": 0}, "structure_from_the_learned_potentials": {"cell_angstrom": [10.5, 10.5, 29.0], "elements": "O O O Si O O Si O O Si Si Si O O Si Si O Si O Si O Si Si Si O O Si O Si O O O Si Si O O Si O O Si O O Si O O O O O O O O O O Si O Si Si O O Si O O O O O O O O Si O O O O Hf Hf O O O O O O O O Hf Hf O O Hf O O O Hf O O O O Hf Hf O O O O Hf O Hf O O O Hf O Hf Hf O O O O O Hf Hf Hf O O O Hf Hf O O Hf O Hf O O O Hf O Hf O O O O Hf O Hf O Mg O O O Mg O Zr O Mg O Mg O O Mg Zr Mg O O", "tags": "011011110011110001000010000011011101011110111101000011001110011110001010212112212221211212111111112222111222212212111221122122111222221121122211111111111111111111", "positions_angstrom": [[9.99, 1.163, 5.697], [7.303, 1.208, 11.337], [2.211, 8.956, 14.308], [6.334, 0.602, 7.486], [10.481, 8.605, 9.648], [5.691, 5.218, 12.634], [5.654, 4.302, 13.968], [1.616, 1.793, 12.808], [8.33, 4.993, 8.189], [7.31, 4.896, 9.453], [0.45, 2.068, 9.664], [4.573, 8.55, 10.296], [8.304, 9.417, 10.764], [10.417, 3.306, 10.611], [10.016, 8.405, 8.077], [2.273, 7.023, 7.307], [2.165, 5.665, 6.409], [6.194, 6.498, 11.723], [5.89, 4.426, 8.773], [10.462, 2.546, 6.486], [2.137, 4.033, 8.478], [7.879, 7.685, 6.263], [2.263, 5.086, 12.497], [8.198, 4.75, 6.572], [9.816, 9.944, 7.576], [5.176, 10.099, 6.934], [4.969, 8.501, 7.156], [7.59, 0.715, 6.468], [3.767, 3.822, 16.368], [7.075, 6.173, 10.405], [8.616, 7.689, 7.701], [3.153, 3.785, 12.018], [9.143, 3.744, 11.537], [9.868, 9.739, 10.684], [2.608, 6.528, 8.832], [7.886, 3.776, 10.521], [9.007, 10.452, 6.251], [9.252, 2.697, 12.924], [1.82, 5.656, 11.02], [7.015, 10.423, 10.477], [4.02, 1.346, 12.093], [3.49, 7.952, 6.712], [3.276, 7.696, 14.17], [7.167, 7.363, 12.756], [10.227, 0.715, 10.18], [4.194, 1.107, 14.869], [8.546, 9.016, 5.5], [9.161, 5.149, 12.342], [6.987, 0.029, 8.851], [0.841, 7.789, 7.356], [8.214, 6.169, 5.729], [1.482, 3.083, 6.125], [4.871, 7.196, 11.183], [4.935, 1.326, 13.415], [6.249, 7.796, 6.418], [5.566, 3.624, 7.374], [1.536, 5.309, 9.361], [4.717, 8.256, 13.744], [2.033, 1.973, 10.21], [2.477, 4.132, 6.893], [10.492, 2.224, 8.068], [5.817, 2.727, 13.534], [5.655, 9.628, 10.885], [3.049, 8.916, 10.504], [2.8, 6.455, 13.225], [5.664, 2.043, 7.686], [4.088, 3.887, 6.746], [4.992, 8.235, 8.745], [2.694, 2.227, 11.689], [6.736, 4.058, 6.325], [0.117, 5.887, 9.166], [9.41, 3.754, 6.142], [3.539, 0.397, 21.486], [1.14, 2.376, 17.905], [2.127, 5.653, 21.971], [1.176, 4.454, 13.534], [10.051, 2.538, 15.998], [8.748, 2.155, 23.451], [8.75, 9.151, 23.452], [2.307, 0.248, 17.443], [1.012, 0.404, 21.686], [6.263, 3.905, 21.687], [0.69, 9.154, 23.498], [6.09, 9.038, 18.042], [10.044, 0.403, 23.078], [7.869, 2.104, 19.78], [3.572, 5.004, 17.464], [2.128, 9.153, 21.972], [9.24, 5.4, 15.674], [8.749, 5.655, 23.454], [0.639, 0.662, 14.862], [7.428, 6.078, 16.887], [5.279, 0.505, 18.307], [5.8, 7.035, 17.622], [7.772, 0.04, 17.51], [3.488, 7.205, 15.702], [0.887, 9.297, 18.168], [8.602, 3.939, 19.336], [8.791, 7.398, 21.494], [3.498, 9.151, 23.445], [8.792, 0.399, 21.495], [0.689, 2.154, 23.499], [9.274, 0.566, 16.099], [7.597, 1.755, 15.522], [6.505, 8.833, 14.205], [6.264, 0.406, 21.686], [3.538, 3.901, 21.488], [1.01, 3.903, 21.683], [4.791, 7.403, 23.073], [8.818, 7.11, 17.711], [7.379, 9.155, 21.979], [2.126, 2.155, 21.971], [4.172, 8.766, 18.539], [5.937, 2.154, 23.5], [7.663, 4.165, 17.571], [10.17, 7.391, 14.286], [10.48, 3.72, 18.711], [4.791, 0.403, 23.072], [10.044, 3.903, 23.077], [0.466, 2.696, 14.092], [2.3, 1.952, 19.505], [1.013, 7.403, 21.685], [6.264, 7.405, 21.688], [8.613, 6.204, 13.923], [4.791, 3.903, 23.072], [5.938, 5.653, 23.5], [6.126, 0.228, 13.532], [8.653, 0.227, 19.371], [7.304, 9.148, 19.736], [7.378, 2.155, 21.978], [3.496, 2.152, 23.442], [3.498, 5.655, 23.443], [0.691, 5.652, 23.498], [10.043, 7.403, 23.077], [4.301, 4.405, 14.899], [0.146, 9.29, 14.009], [3.54, 7.399, 21.487], [4.946, 2.835, 16.859], [2.081, 9.426, 19.816], [8.788, 3.902, 21.495], [7.378, 5.654, 21.98], [5.938, 9.156, 23.499], [3.455, 0.261, 19.258], [8.696, 10.112, 14.291], [2.528, 0.21, 15.4], [1.5, 7.439, 17.653], [7.449, 7.401, 15.291], [2.31, 3.025, 16.306], [7.764, 1.316, 13.188], [0.14, 9.362, 12.051], [3.53, 6.986, 17.582], [10.246, 0.838, 18.09], [8.697, 7.481, 19.588], [10.347, 9.214, 16.329], [10.29, 7.086, 16.367], [5.847, 9.558, 16.055], [9.884, 9.112, 19.418], [8.364, 3.575, 15.859], [5.859, 1.156, 16.402], [1.644, 7.687, 10.342], [7.809, 5.679, 19.86], [6.992, 4.733, 14.816]]}, "structure_after_r2SCAN": {"cell_angstrom": [10.5, 10.5, 29.0], "elements": "O O O Si O O Si O O Si Si Si O O Si Si O Si O Si O Si Si Si O O Si O Si O O O Si Si O O Si O O Si O O Si O O O O O O O O O O Si O Si Si O O Si O O O O O O O O Si O O O O Hf Hf O O O O O O O O Hf Hf O O Hf O O O Hf O O O O Hf Hf O O O O Hf O Hf O O O Hf O Hf Hf O O O O O Hf Hf Hf O O O Hf Hf O O Hf O Hf O O O Hf O Hf O O O O Hf O Hf O Mg O O O Mg O Zr O Mg O Mg O O Mg Zr Mg O O", "tags": "011011110011110001000010000011011101011110111101000011001110011110001010212112212221211212111111112222111222212212111221122122111222221121122211111111111111111111", "positions_angstrom": [[9.99, 1.163, 5.697], [7.184, 1.223, 11.283], [2.062, 8.863, 14.218], [6.334, 0.602, 7.486], [10.417, 8.588, 9.646], [5.532, 5.138, 12.443], [5.463, 4.243, 13.784], [1.571, 1.739, 12.778], [8.33, 4.993, 8.189], [7.31, 4.896, 9.453], [0.377, 2.029, 9.646], [4.494, 8.554, 10.257], [8.237, 9.414, 10.819], [10.367, 3.262, 10.6], [10.016, 8.405, 8.077], [2.273, 7.023, 7.307], [2.165, 5.665, 6.409], [6.046, 6.447, 11.598], [5.89, 4.426, 8.773], [10.462, 2.546, 6.486], [2.137, 4.033, 8.478], [7.879, 7.685, 6.263], [2.176, 5.028, 12.415], [8.198, 4.75, 6.572], [9.816, 9.944, 7.576], [5.176, 10.099, 6.934], [4.969, 8.501, 7.156], [7.59, 0.715, 6.468], [3.498, 3.705, 16.084], [7.031, 6.188, 10.351], [8.616, 7.689, 7.701], [3.064, 3.722, 11.942], [9.087, 3.68, 11.515], [9.797, 9.722, 10.663], [2.608, 6.528, 8.832], [7.83, 3.739, 10.499], [9.007, 10.452, 6.251], [9.174, 2.677, 12.912], [1.748, 5.607, 10.958], [6.95, 10.404, 10.464], [3.937, 1.272, 11.904], [3.49, 7.952, 6.712], [3.168, 7.655, 14.039], [7.002, 7.292, 12.648], [10.11, 0.703, 10.159], [4.021, 1.02, 14.654], [8.546, 9.016, 5.5], [9.102, 5.12, 12.24], [6.987, 0.029, 8.851], [0.841, 7.789, 7.356], [8.214, 6.169, 5.729], [1.482, 3.083, 6.125], [4.73, 7.151, 11.076], [4.82, 1.253, 13.238], [6.249, 7.796, 6.418], [5.566, 3.624, 7.374], [1.515, 5.319, 9.313], [4.565, 8.256, 13.559], [1.949, 1.903, 10.146], [2.477, 4.132, 6.893], [10.492, 2.224, 8.068], [5.655, 2.671, 13.394], [5.606, 9.583, 10.882], [2.978, 8.948, 10.453], [2.704, 6.41, 13.113], [5.664, 2.043, 7.686], [4.088, 3.887, 6.746], [4.992, 8.235, 8.745], [2.607, 2.168, 11.611], [6.736, 4.058, 6.325], [0.108, 5.913, 9.095], [9.41, 3.754, 6.142], [3.262, 0.24, 21.182], [0.875, 2.267, 17.653], [1.85, 5.497, 21.667], [1.076, 4.423, 13.441], [9.862, 2.438, 15.883], [8.47, 1.998, 23.147], [8.472, 8.994, 23.148], [2.077, 0.137, 17.201], [0.734, 0.247, 21.382], [5.986, 3.748, 21.382], [0.413, 8.998, 23.194], [5.836, 8.924, 17.789], [9.766, 0.246, 22.774], [7.604, 1.951, 19.491], [3.232, 4.842, 17.21], [1.851, 8.997, 21.668], [9.072, 5.255, 15.453], [8.471, 5.498, 23.15], [0.455, 0.562, 14.743], [7.213, 5.936, 16.685], [5.041, 0.396, 18.049], [5.598, 6.908, 17.435], [7.54, -0.059, 17.257], [3.422, 7.119, 15.545], [0.663, 9.157, 17.915], [8.336, 3.782, 19.048], [8.514, 7.241, 21.19], [3.22, 8.994, 23.14], [8.514, 0.242, 21.191], [0.412, 1.998, 23.195], [9.07, 0.469, 15.896], [7.43, 1.664, 15.291], [6.376, 8.769, 14.038], [5.986, 0.249, 21.382], [3.261, 3.744, 21.184], [0.733, 3.747, 21.379], [4.514, 7.247, 22.769], [8.687, 6.865, 17.489], [7.102, 8.998, 21.675], [1.849, 1.998, 21.667], [3.941, 8.652, 18.308], [5.66, 1.997, 23.196], [7.432, 3.987, 17.28], [10.042, 7.276, 14.116], [10.238, 3.594, 18.482], [4.513, 0.246, 22.768], [9.766, 3.746, 22.773], [0.465, 2.664, 14.09], [2.028, 1.825, 19.256], [0.736, 7.246, 21.381], [5.987, 7.248, 21.384], [8.464, 6.151, 13.765], [4.514, 3.746, 22.768], [5.661, 5.496, 23.196], [6.017, 0.187, 13.426], [8.426, 0.082, 19.1], [7.075, 8.999, 19.45], [7.101, 1.998, 21.674], [3.219, 1.995, 23.138], [3.221, 5.498, 23.139], [0.414, 5.496, 23.194], [9.766, 7.246, 22.773], [4.073, 4.339, 14.665], [0.004, 9.178, 13.916], [3.263, 7.242, 21.183], [4.654, 2.713, 16.611], [1.853, 9.282, 19.542], [8.511, 3.745, 21.191], [7.101, 5.498, 21.676], [5.66, 8.999, 23.195], [3.211, 0.141, 18.984], [8.53, 9.997, 14.11], [2.371, 0.141, 15.189], [1.316, 7.304, 17.399], [7.29, 7.342, 15.165], [2.027, 2.907, 15.916], [7.674, 1.271, 13.114], [0.129, 9.331, 11.981], [3.332, 6.835, 17.408], [10.031, 0.71, 17.882], [8.467, 7.336, 19.306], [10.099, 9.076, 16.131], [10.142, 6.893, 16.168], [5.622, 9.48, 15.84], [9.65, 8.96, 19.148], [8.19, 3.474, 15.565], [5.666, 1.072, 16.174], [1.585, 7.684, 10.344], [7.522, 5.52, 19.547], [6.768, 4.703, 14.657]]}, "run_times": ["melt and quench of 2 cells with the learned potential PET-MAD, 64 runs (162 atoms): 2,016 to 4,498 s each on 4 vCPUs (AMD EPYC, Intel Xeon).", "r²SCAN relaxation, 128 runs (162 atoms): 100 to 1,011 s each on 16 vCPUs (AMD EPYC, Intel Xeon).", "HSE06 single point, 4 runs (162 atoms): 415 to 846 s each on 16 vCPUs (AMD EPYC, Intel Xeon)."]}